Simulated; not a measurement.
{"material": "amorphous SiO₂/largely crystalline HfO₂ with an oxide layer of 50% Lu and 50% Y", "family": "dipole layers between amorphous silica and largely crystalline hafnia", "design": {"dopant": "Lu", "codopant": "Y", "share": 50}, "added_cations_1e14_per_cm2": {"Lu": 3.63, "Y": 3.63}, "method": "Learned potentials made this structure. NEP89 quenched the two films, and PET-MAD relaxed them, and then, with every mass set to 25 u, melted the middle of the stack at 5000 K, held it at 3200 K for 4.5 ps, cooled it to 1400 K in 9 ps and then to 100 K, and relaxed it. r²SCAN at 500 eV (PAW, Γ point, dipole correction) then relaxed it for up to 12 steps, towards 0.12 eV/Å. Atoms tagged 0 stayed where the potentials put them, and those tagged 2 moved as one body. The undoped stacks' and crystalline oxides' values were calculated beforehand in the DFT code, with the same PAW files. A threshold shift is the vacuum step of a blank, which is the same stack with a layer of HfO₂, less this stack's.", "check_against_measurements": "This method missed its check: for six elements, differences between mean shifts were 0.32 V off, where 0.25 was allowed and predicting no change gives 0.44. That supports a large change's direction, and not its size. The other quantities are unchecked. No measured shift was compared for Lu. Measured with Y alone, in other stacks: −0.14 V for 0.1 nm of its oxide, and −0.22 V for 0.7 nm (Zheng et al., IEEE Transactions on Electron Devices, 2022).", "limits": "There is no silicon channel, gate metal or fixed charge, and the layer was put at the interface by hand. The potentials have no explicit long-range electrostatics. PET-MAD's energies favour large dipoles more than r²SCAN's do, so it probably exaggerates differences between layers. The slab's free faces can set its gap. The melt's height is fixed by an assumed volume for each oxide, which the added thickness mostly repeats.", "note": "This is one small glass. Its step scatters from glass to glass by 0.6 to 1.2 V, depending on the layer, so only the mean of many is a prediction. A state's shares are as the DFT code divides it among the atoms, and another division would give other shares.", "zero_of_the_shifts": "The blank only adds HfO₂ to HfO₂, which should shift nothing, yet its vacuum step lies 0.26 ± 0.05 V from that of the stack with no layer, for an unknown cause. So the zero of these shifts is unsure by about that much, and those from the blank were mostly more negative than the measured ones.", "threshold_shift_of_all_cells_V": {"mean": -0.373, "standard_error": 0.077, "cells": 128, "mean_from_the_stack_with_no_layer": -0.108}, "r2SCAN": {"vacuum_step_hafnia_less_silica_eV": -1.76, "slab_gap_eV": 3.988, "highest_filled_state_shares": {"O": 0.93, "Si": 0.02, "Hf": 0.01, "Y": 0.01, "Lu": 0.03}, "lowest_empty_state_shares": {"O": 0.39, "Si": 0.0, "Hf": 0.6, "Y": 0.0, "Lu": 0.0}, "threshold_shift_V": 0.844, "largest_force_left_eV_per_angstrom": 0.104, "dopants": {"Lu": {"effective_coordination_number": 5.64, "oxygen_bond_angstrom": 2.201, "share_of_its_oxygens_on_Si": 0.32, "share_of_its_oxygens_on_Hf": 0.73}, "Y": {"effective_coordination_number": 5.07, "oxygen_bond_angstrom": 2.229, "share_of_its_oxygens_on_Si": 0.45, "share_of_its_oxygens_on_Hf": 0.55}}, "Si_O_Si_bridges": 42, "oxygens_on_one_Si": 12, "O_O_bonds": 0}, "structure_from_the_learned_potentials": {"cell_angstrom": [10.5, 10.5, 30.0], "elements": "O O O O O O O O O O Si O O Si O Si O Si Si Si O O Si O Si Si O O O O O O O O O Si Si Si Si O O O O Si Si Si Si O O O O O O Si O Si Si Si O Si Si O O O Si O O O O O O O O O Hf O O Hf O O O O Hf Hf O Hf Hf O O O O O O O Hf Hf Hf O O O Hf O O O O Hf O O O O O Hf Hf O O O O Hf O O O Hf Hf O O Hf Hf O O O Hf O Hf O O Hf Hf O Hf O Hf O O O O Y O O O O O Y O O O Y O O Y Lu Lu O Lu Lu", "tags": "11111101011001100110110011000111111010000000110010101101010001010100000021221212222211112112111112211221111222121222221121212211222221111121221111111111111111111111", "positions_angstrom": [[5.753, 7.927, 11.016], [5.461, 7.633, 15.019], [9.044, 9.895, 10.974], [0.691, 0.865, 10.783], [9.76, 3.408, 10.35], [1.113, 3.108, 12.028], [4.453, 9.65, 7.158], [3.012, 5.303, 17.174], [8.537, 1.467, 6.709], [9.92, 8.211, 12.672], [4.31, 8.385, 14.166], [7.376, 3.233, 5.396], [0.946, 4.693, 7.398], [6.578, 2.98, 14.251], [5.857, 0.046, 10.95], [6.876, 3.673, 9.32], [5.668, 2.308, 6.921], [6.012, 9.264, 11.897], [0.624, 2.52, 10.609], [7.638, 4.477, 6.437], [7.539, 4.704, 10.351], [6.958, 2.119, 9.803], [7.037, 1.801, 6.182], [3.736, 7.984, 9.217], [2.038, 3.28, 13.353], [10.218, 10.281, 9.971], [4.227, 7.091, 6.81], [0.634, 2.072, 6.99], [2.06, 8.692, 7.291], [9.382, 0.206, 13.536], [2.849, 4.708, 13.123], [3.945, 6.093, 11.023], [9.95, 2.98, 16.974], [1.47, 6.637, 11.917], [0.018, 6.149, 14.092], [10.15, 5.696, 7.422], [10.478, 6.713, 12.556], [1.544, 3.213, 7.727], [5.978, 0.838, 9.568], [6.539, 0.26, 5.804], [0.088, 8.867, 9.124], [5.784, 6.479, 8.787], [7.687, 3.846, 7.935], [4.573, 2.698, 8.047], [9.613, 6.526, 15.405], [4.821, 7.062, 10.013], [0.469, 8.68, 7.542], [9.09, 5.178, 6.297], [9.551, 5.809, 11.587], [5.279, 3.87, 8.962], [7.39, 9.089, 12.714], [10.352, 9.984, 6.766], [6.243, 1.504, 13.787], [8.96, 9.522, 12.56], [9.738, 0.863, 8.896], [2.949, 6.128, 12.333], [5.798, 6.813, 7.18], [9.156, 4.926, 10.3], [4.536, 1.378, 9.003], [9.944, 0.983, 7.296], [3.575, 8.362, 7.628], [6.506, 10.464, 16.948], [6.461, 5.6, 6.35], [3.015, 2.039, 13.502], [6.073, 9.755, 7.021], [6.721, 4.308, 13.37], [9.519, 5.755, 8.915], [6.605, 8.215, 6.869], [3.15, 3.108, 7.387], [6.627, 10.364, 8.437], [1.504, 2.949, 9.315], [10.481, 7.232, 7.025], [4.759, 1.235, 22.786], [1.091, 5.104, 18.959], [1.257, 7.956, 24.176], [1.254, 9.21, 22.593], [6.592, 2.58, 20.728], [6.506, 5.372, 23.075], [2.971, 2.526, 20.55], [1.259, 6.484, 22.788], [6.505, 3.997, 24.546], [8.253, 9.212, 22.593], [10.006, 5.373, 23.076], [4.759, 2.704, 24.177], [4.405, 7.615, 19.072], [1.217, 3.667, 20.429], [10.079, 1.429, 18.412], [9.986, 5.109, 20.954], [8.256, 6.487, 22.786], [8.353, 5.406, 18.905], [9.955, 2.638, 20.212], [1.26, 3.959, 22.596], [4.586, 10.292, 18.863], [1.218, 0.152, 18.934], [2.959, 6.126, 19.048], [1.131, 9.276, 20.488], [3.019, 1.283, 18.794], [3.008, 1.557, 24.603], [3.006, 3.998, 24.554], [1.463, 2.655, 18.489], [8.199, 3.794, 20.406], [10.002, 1.558, 24.603], [3.009, 6.808, 24.604], [6.682, 7.871, 20.362], [7.882, 2.954, 15.339], [6.429, 6.382, 18.981], [6.41, 5.0, 17.039], [6.506, 9.248, 24.551], [8.257, 1.24, 22.777], [4.757, 6.487, 22.784], [3.021, 9.991, 20.92], [10.004, 0.122, 23.077], [4.868, 3.627, 20.558], [6.505, 6.806, 24.603], [10.007, 6.808, 24.602], [4.763, 9.211, 22.591], [4.754, 3.96, 22.595], [3.006, 0.122, 23.076], [2.93, 5.165, 20.869], [6.507, 10.342, 20.845], [1.256, 1.235, 22.793], [4.92, 9.104, 20.478], [4.758, 7.956, 24.175], [8.49, 0.13, 18.972], [3.007, 9.249, 24.545], [8.257, 2.706, 24.172], [8.355, 4.284, 16.965], [6.542, 5.126, 20.888], [8.257, 3.964, 22.59], [6.511, 1.555, 24.6], [8.256, 7.957, 24.177], [10.005, 4.0, 24.547], [6.509, 0.12, 23.075], [3.681, 9.409, 15.266], [10.019, 10.395, 21.004], [10.143, 6.566, 19.444], [8.413, 9.147, 20.442], [9.089, 8.135, 18.728], [1.257, 2.708, 24.18], [4.794, 5.049, 19.073], [3.008, 5.37, 23.08], [10.002, 9.249, 24.548], [10.035, 7.85, 20.965], [7.888, 2.86, 18.475], [3.416, 1.748, 16.848], [4.583, 3.748, 17.17], [5.242, 3.419, 15.185], [1.066, 3.284, 14.705], [9.788, 0.44, 16.672], [8.212, 5.695, 15.316], [4.826, 2.434, 18.876], [5.056, 8.926, 17.054], [4.84, 9.431, 13.03], [1.548, 7.621, 19.324], [10.174, 5.652, 16.728], [4.337, 1.101, 14.757], [6.73, 7.703, 17.552], [9.394, 8.057, 15.659], [9.747, 1.734, 14.958], [8.392, 9.281, 17.021], [6.198, 5.654, 14.891], [3.488, 7.202, 13.437], [6.564, 1.124, 18.919], [1.225, 4.133, 16.771]]}, "structure_after_r2SCAN": {"cell_angstrom": [10.5, 10.5, 30.0], "elements": "O O O O O O O O O O Si O O Si O Si O Si Si Si O O Si O Si Si O O O O O O O O O Si Si Si Si O O O O Si Si Si Si O O O O O O Si O Si Si Si O Si Si O O O Si O O O O O O O O O Hf O O Hf O O O O Hf Hf O Hf Hf O O O O O O O Hf Hf Hf O O O Hf O O O O Hf O O O O O Hf Hf O O O O Hf O O O Hf Hf O O Hf Hf O O O Hf O Hf O O Hf Hf O Hf O Hf O O O O Y O O O O O Y O O O Y O O Y Lu Lu O Lu Lu", "tags": "11111101011001100110110011000111111010000000110010101101010001010100000021221212222211112112111112211221111222121222221121212211222221111121221111111111111111111111", "positions_angstrom": [[5.797, 7.91, 10.969], [5.547, 7.323, 14.77], [9.052, 9.866, 10.948], [0.702, 0.838, 10.772], [9.76, 3.369, 10.362], [1.191, 3.048, 11.996], [4.453, 9.65, 7.158], [3.378, 5.015, 16.976], [8.537, 1.467, 6.709], [10.071, 8.108, 12.544], [4.392, 8.21, 14.059], [7.376, 3.233, 5.396], [0.946, 4.693, 7.398], [6.901, 2.726, 14.06], [5.91, 0.026, 10.949], [6.876, 3.673, 9.32], [5.668, 2.308, 6.921], [6.108, 9.221, 11.855], [0.632, 2.491, 10.592], [7.638, 4.477, 6.437], [7.54, 4.703, 10.342], [6.958, 2.118, 9.799], [7.037, 1.801, 6.182], [3.736, 7.984, 9.217], [2.266, 3.166, 13.207], [10.225, 10.272, 9.956], [4.227, 7.091, 6.81], [0.634, 2.072, 6.99], [2.06, 8.692, 7.291], [9.506, 0.005, 13.507], [3.008, 4.63, 13.011], [4.047, 6.026, 10.962], [10.276, 2.72, 16.849], [1.538, 6.452, 11.667], [0.314, 5.988, 13.918], [10.15, 5.696, 7.422], [10.607, 6.601, 12.418], [1.544, 3.213, 7.727], [5.978, 0.838, 9.568], [6.539, 0.26, 5.804], [0.088, 8.867, 9.124], [5.784, 6.479, 8.787], [7.687, 3.846, 7.935], [4.573, 2.698, 8.047], [9.955, 6.304, 15.267], [4.842, 7.064, 9.985], [0.469, 8.68, 7.542], [9.09, 5.178, 6.297], [9.546, 5.744, 11.574], [5.279, 3.87, 8.962], [7.482, 8.935, 12.66], [10.352, 9.984, 6.766], [6.527, 1.258, 13.598], [9.049, 9.374, 12.495], [9.738, 0.863, 8.896], [3.006, 6.048, 12.215], [5.798, 6.813, 7.18], [9.156, 4.888, 10.278], [4.536, 1.378, 9.003], [9.944, 0.983, 7.296], [3.575, 8.362, 7.628], [6.855, 10.185, 16.768], [6.461, 5.6, 6.35], [3.286, 1.947, 13.238], [6.073, 9.755, 7.021], [7.077, 4.061, 13.194], [9.519, 5.755, 8.915], [6.605, 8.215, 6.869], [3.15, 3.108, 7.387], [6.627, 10.364, 8.437], [1.504, 2.949, 9.315], [10.481, 7.232, 7.025], [5.136, 0.886, 22.569], [1.463, 4.797, 18.763], [1.634, 7.607, 23.959], [1.631, 8.861, 22.376], [6.949, 2.263, 20.546], [6.882, 5.022, 22.858], [3.337, 2.211, 20.334], [1.636, 6.135, 22.571], [6.882, 3.647, 24.329], [8.63, 8.863, 22.376], [10.383, 5.024, 22.858], [5.135, 2.355, 23.96], [4.765, 7.317, 18.858], [1.579, 3.354, 20.223], [10.486, 1.103, 18.234], [10.351, 4.795, 20.736], [8.633, 6.138, 22.568], [8.707, 5.118, 18.694], [10.305, 2.338, 19.989], [1.636, 3.609, 22.379], [4.944, 10.001, 18.671], [1.619, -0.166, 18.72], [3.325, 5.825, 18.842], [1.514, 8.955, 20.267], [3.395, 0.997, 18.564], [3.385, 1.208, 24.386], [3.383, 3.648, 24.337], [1.828, 2.348, 18.294], [8.545, 3.485, 20.185], [10.378, 1.209, 24.386], [3.385, 6.459, 24.386], [7.054, 7.574, 20.1], [8.197, 2.702, 15.162], [6.78, 6.088, 18.718], [6.744, 4.729, 16.833], [6.883, 8.899, 24.334], [8.634, 0.89, 22.56], [5.133, 6.137, 22.567], [3.395, 9.649, 20.724], [10.381, -0.227, 22.859], [5.237, 3.323, 20.343], [6.882, 6.456, 24.385], [10.383, 6.458, 24.384], [5.139, 8.862, 22.374], [5.13, 3.61, 22.378], [3.383, -0.227, 22.858], [3.302, 4.85, 20.662], [6.878, 10.022, 20.638], [1.632, 0.885, 22.576], [5.293, 8.792, 20.265], [5.135, 7.607, 23.958], [8.865, -0.159, 18.781], [3.384, 8.9, 24.327], [8.633, 2.357, 23.955], [8.689, 4.014, 16.783], [6.905, 4.814, 20.669], [8.633, 3.615, 22.373], [6.888, 1.206, 24.383], [8.632, 7.607, 23.96], [10.382, 3.65, 24.33], [6.886, -0.23, 22.858], [3.882, 9.209, 15.236], [10.409, 10.077, 20.782], [10.503, 6.26, 19.225], [8.781, 8.829, 20.227], [9.412, 7.816, 18.515], [1.633, 2.358, 23.963], [5.154, 4.751, 18.865], [3.384, 5.02, 22.863], [10.378, 8.9, 24.331], [10.398, 7.536, 20.745], [8.153, 2.611, 18.272], [3.758, 1.482, 16.62], [4.935, 3.46, 16.957], [5.551, 3.177, 14.96], [1.381, 3.087, 14.604], [10.164, 0.175, 16.497], [8.554, 5.479, 15.172], [5.187, 2.139, 18.658], [5.373, 8.668, 16.852], [4.95, 9.353, 13.011], [1.905, 7.309, 19.105], [10.536, 5.43, 16.569], [4.57, 0.889, 14.48], [7.048, 7.398, 17.261], [9.754, 7.84, 15.488], [10.09, 1.517, 14.818], [8.73, 9.031, 16.839], [6.537, 5.426, 14.698], [3.392, 7.216, 13.286], [6.919, 0.818, 18.723], [1.562, 3.878, 16.634]]}, "run_times": ["melt and quench of 2 cells with the learned potential PET-MAD, 64 runs (164 atoms): 2,047 to 5,212 s each on 4 vCPUs (AMD EPYC, Intel Xeon).", "r²SCAN relaxation, 128 runs (164 atoms): 135 to 1,045 s each on 16 vCPUs (AMD EPYC, Intel Xeon).", "HSE06 single point, 4 runs (164 atoms): 810 to 1,024 s each on 16 vCPUs (Intel Xeon)."]}